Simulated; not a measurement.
{"step": "OSiO* → SiO* + O*", "face": "Rh(111)", "about": "Part of a survey of atoms and small clusters of C, B, Si and P, some with N or O, which a precursor or co-reactant might leave in the thermal atomic layer deposition of Rh on itself. The slab was cut from the crystal at rev-vdW-DF2's lattice (a = 3.811 Å), and is 6.6 Å thick, with its lowest 50% of atoms held. In rev-vdW-DF2's tests of this slab with Cl, CO and an adatom, a finer k-mesh than the energies' moved an energy of adsorption by up to 0.01 eV (0.6%), a wider cell (where the site was the same) by 0.04 eV (2.1%), and more held layers by 0.06 eV (3.0%), where the percentages are of those energies' mean size. The clean slab has no moment in rev-vdW-DF2, but r²SCAN+rVV10 has a magnetic state that is 3 meV an atom lower, which isn't used.", "method": "Plane-wave PAW DFT in our DFT code. rev-vdW-DF2 made the structures and vibrations, from starts that learned potentials proposed, and r²SCAN+rVV10, optB88-vdW and RPBE are single points on those structures. optB88-vdW is close kin to rev-vdW-DF2, so their agreement shows little, and RPBE has no dispersion, so it binds large fragments too weakly. A star marks what is adsorbed. Each fragment is alone in its cell on a clean face, where a film that grows is crowded and rough. Energies are electronic, with no zero-point energy unless they say so. The slab is Rh64, with its lowest 32 atoms held, in a cell of 1.01 nm² by 22.5 Å, with a dipole correction. Its k-mesh is 2×2 shifted for structures and 3×3 shifted for energies, which are extrapolated from a Gaussian smearing of 0.2 eV. Each energy had a search for lower electronic states. rev-vdW-DF2's also tested for a magnet, and the other methods have spin only where it found one. Wavenumbers are with the slab held still, so by the reduced mass the stretch of a bond to one of its atoms is too low, by up to about half where that atom is much the lighter. Reactants and products are each at their lowest found, and apart, from runs that aren't among those timed here. Atoms count as bonded within 1.22 times the sum of their covalent radii plus 0.1 Å, and hollows of different stacking aren't told apart.", "search": "The learned potential PET-MAD began 18 scans and 40 guesses with the bonds half made, and refined the lowest, which it also tried at 24 other places. Another learned potential climbed from 32 copies of the lowest tops. DFT tried 2 of the lowest paths, and a lower one may exist. Moves between sites and conformers are taken to be faster than the step. One calculator jumped between all these structures, which is the likely cause of any warning on its trajectory's energy.", "known_errors": ["Against 15 barriers of small molecules on Ru, Rh, Ir and NiAl, derived from measurements (three are those of functionals that match molecular beams, one of them RPBE), the mean absolute error was 0.41 eV (46% of the mean size) in rev-vdW-DF2, 0.50 (55%) in r²SCAN+rVV10, 0.35 (39%) in optB88-vdW and 0.16 (18%) in RPBE. On average rev-vdW-DF2 put the 7 from the gas 0.56 eV (77%) too low, the 5 splittings on the surface 0.29 eV (31%) too low and the 3 recombinations 0.28 eV (22%) too high. In rev-vdW-DF2, 29 differences between them of over 0.2 eV (0.87 on average) were 58% off, and 86% had the right sign. So rev-vdW-DF2 missed our pass mark (0.2 eV and 25%, with differences under 50% off and 85% right in sign). RPBE met it. Trends between faces are barely tested. No measured case had a halogen, a precursor or a large ligand, or was on Mo or a silicide.", "No measured case had B, Si, P, a bare cluster or a C–C scission, and the error in an energy of formation grows with each atom.", "A random 162 steps were searched again on PET-MAD alone, about three times as hard and from another seed. In rev-vdW-DF2 its top was over 0.1 eV lower (about 14% of a typical barrier) in 24, and that much higher in 11. Only 10 of the lower ones were converged saddles that lead to the products, and those were at most 0.5 eV lower.", "As a test of the program alone, VASP made r²SCAN+rVV10 single points on the same structures for 1099 steps of smaller fragments without spin. Its barriers differed from our DFT code's by a mean 0.004 eV (0.6% of their mean size), and by at most 0.03."], "outcome": "The top is a saddle that was converged on DFT's forces, with a negative curvature along its mode. DFT relaxations from its two sides gave the structures before and after it. Those could stop at 0.05 eV/Å, so either may be a shelf and no true minimum.", "top_above_the_reactants_eV": {"rev-vdW-DF2": 0.63, "r²SCAN+rVV10": 0.76, "optB88-vdW": 0.65, "RPBE": 0.54, "range": "0.22 eV, 34% of their mean size (0.13 eV without RPBE)"}, "reaction_energy_eV": {"rev-vdW-DF2": -0.07, "r²SCAN+rVV10": 0.01, "optB88-vdW": -0.04, "RPBE": -0.19, "range": "0.20 eV, of values near zero (0.08 eV without RPBE)", "signs": "too near zero to tell"}, "rates": {"about": "By transition-state theory, at kT/h over the highest in free energy of the top and the two sides, with no tunnelling, diffusion or count of equivalent paths. Where two fragments meet, a constant is per site, and is to be multiplied by both coverages. The adsorbate's atoms vibrate harmonically on a rigid slab, with imaginary modes and those under 50 cm⁻¹ raised to that, which understates the entropy of what is loosely bound.", "°C": [200, 300, 400], "forward": {"rev-vdW-DF2_zero_point_change_to_the_top_eV": -0.03, "rev-vdW-DF2_prefactor_over_the_top_at_300_°C_per_s": "1.0e+13", "log10_rate_constant_per_s": {"rev-vdW-DF2": [6.7, 7.8, 8.6], "r²SCAN+rVV10": [5.2, 6.6, 7.6], "optB88-vdW": [6.4, 7.6, 8.4], "RPBE": [7.6, 8.6, 9.3], "range": [2.4, 2.0, 1.7], "range_without_RPBE": [1.5, 1.2, 1.0]}}, "backward": {"rev-vdW-DF2_zero_point_change_to_the_top_eV": -0.02, "rev-vdW-DF2_prefactor_over_the_top_at_300_°C_per_s": "5.6e+12", "log10_rate_constant_per_s": {"rev-vdW-DF2": [5.5, 6.8, 7.7], "r²SCAN+rVV10": [4.9, 6.3, 7.3], "optB88-vdW": [5.6, 6.8, 7.7], "RPBE": [5.2, 6.5, 7.5], "range": [0.7, 0.5, 0.4], "range_without_RPBE": [0.7, 0.5, 0.4]}}}, "in_rev-vdW-DF2": {"apart": {"OSiO*": "O to 1 Rh (×2); Si to 3 Rh", "O*": "O to 3 Rh", "SiO*": "Si to 3 Rh"}, "along_the_path": {"before": {"eV_against_the_top_on_the_structures_mesh": -0.28, "parting_Si2–O3_Å": 1.7, "bonded": "Si to 3 Rh; O to 2 Rh"}, "top": {"eV_against_the_top_on_the_structures_mesh": 0.0, "parting_Si2–O3_Å": 2.17, "bonded": "Si to 3 Rh; O to 3 Rh"}, "after": {"eV_against_the_top_on_the_structures_mesh": -0.45, "parting_Si2–O3_Å": 3.12, "bonded": "Si to 3 Rh; O to 3 Rh"}}, "at_the_top": {"bonds_to_the_slab_Å": {"Si2–Rh(s)": [2.3, 2.37, 2.96], "O3–Rh(s)": [2.03, 2.08, 2.09]}, "own_bonds_Å": {"O1–Si2": 1.53, "Si2–O3": 2.17}, "bader_charge_e": -0.26, "bader_charges_e": {"O1": -1.35, "Si2": 1.96, "O3": -0.87}, "work_function_eV": {"clean": 5.43, "with_it": 6.56}, "d_band_centre_of_the_bonded_atoms_when_clean_eV": -1.77, "largest_move_of_a_slab_atom_Å": 0.1, "wavenumbers_cm-1": "211i 78 120 188 227 285 311 444 1164", "structure_Å": "O1 0.00 0.00 3.43; Si2 -0.18 -0.14 1.92; O3 -2.26 0.21 1.38; Rh(s) 1.77 1.05 0.03; Rh(s) 0.44 -1.34 0.06; Rh(s) -0.93 1.12 0.06; Rh(s) -2.30 -1.33 0.06; Rh(s) -3.65 1.04 0.07"}}, "run_times": ["a search for a fragment's poses with the learned potential PET-MAD (67 atoms): 492 s on 16 vCPUs (Intel Xeon).", "a search for a step's saddles with the learned potential PET-MAD (67 atoms): 628 s on 16 vCPUs (AMD EPYC).", "rev-vdW-DF2 search for a saddle and its ends in our DFT code, with the learned potential PET-MAD choosing the steps (67 atoms): 470 s on 16 vCPUs (AMD EPYC).", "rev-vdW-DF2 relaxation of a slab in our DFT code (64 atoms): 27 s on 16 vCPUs (AMD EPYC).", "rev-vdW-DF2 single point on a slab in our DFT code, with a search for lower electronic states, 3 runs (64 to 67 atoms): 21 to 644 s each on 16 vCPUs (AMD EPYC, Intel Xeon).", "r²SCAN+rVV10 single point on a slab in our DFT code, with a search for lower electronic states, 2 runs (64 to 67 atoms): 103 to 343 s each on 16 vCPUs (AMD EPYC, Intel Xeon).", "optB88-vdW single point on a slab in our DFT code, with a search for lower electronic states, 2 runs (64 to 67 atoms): 43 to 62 s each on 16 vCPUs (AMD EPYC).", "RPBE single point on a slab in our DFT code, with a search for lower electronic states, 2 runs (64 to 67 atoms): 26 to 133 s each on 16 vCPUs (AMD EPYC, Intel Xeon).", "searches for saddles and their ends with a learned potential, and not DFT (67 atoms): 14 s on one shared H100.", "rev-vdW-DF2 force constants of an adsorbate by finite differences in our DFT code (67 atoms): 233 s on 16 vCPUs (AMD EPYC)."]}